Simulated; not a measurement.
{"formula": "YZr2Al6", "space_group": "P6/mmm", "property": "plasma frequency and Fermi velocity", "method": {"name": "r²SCAN", "program": "The DFT code and BoltzTraP2 26.3.1", "known_error": "In our tests on 28 metals, its plasma frequencies missed the measured ones by 13% in the median and were mostly too high, most of all in the magnets Fe and FeSn, at 1.7 and 2.6 times the measured."}, "notes": ["BoltzTraP2 interpolated the bands from 132 irreducible k-points. The sums over the Fermi surface are at 300 K, without spin–orbit coupling. The plasma frequency is Drude's, unscreened. All electrons are taken to have one mean free path λ, which isn't calculated. Correlations that make electrons heavier are left out."], "values": {"plasma_frequency_eV": 4.47, "rms_fermi_velocity_1e5_m_per_s": 6.81, "resistivity_times_mean_free_path_1e-16_ohm_m2": 17.2, "lowest_plasma_frequency_eV": 2.69, "highest_plasma_frequency_eV": 6.74, "resistivity_times_mean_free_path_along_best_axis_1e-16_ohm_m2": 8.06, "resistivity_times_mean_free_path_along_worst_axis_1e-16_ohm_m2": 39.7}, "structure": {"cell": {"a": 7.693, "c": 3.305}, "sites": [["Y", "1a", 0, 0, 0], ["Zr", "2c", "1/3", "2/3", 0], ["Al", "6k", 0.3364, 0, 0.5]], "relaxed_in": "r²SCAN", "starting_structure": "a calculated one from the Alexandria database"}, "ground_state": {"method": "r²SCAN", "program": "dft", "energy_above_hull_meV_per_atom": 103, "magnetic_order": "none"}, "notes_on_the_results": {"notes": ["The plasma frequency is 2.69 eV in the ab plane and 6.74 along c, with a root mean square of 4.47. On their own k-mesh, these sums have 0.31 states per eV and atom at the Fermi level.", "The resistivity times λ is 39.7 × 10⁻¹⁶ Ω m² in the ab plane and 8.06 along c, with a harmonic mean of 17.2."]}, "run_times": {"this_property": ["r²SCAN single point with band energies (9 atoms, 300 k-points, bands at 56 k-points): 23 s on 4 vCPUs (Intel Xeon).", "r²SCAN single point with band energies, 2 runs (9 atoms, 300 k-points): 5 s (bands at 132 k-points) and 6 s (bands at 320 k-points) on 16 vCPUs (AMD EPYC).", "BoltzTraP2, band interpolation and Boltzmann transport, 2 runs (9 atoms, 9 bands): 5 s (56 irreducible k-points) and 6 s (132 irreducible k-points) on 4 vCPUs (AMD EPYC).", "Together these used 5.2 vCPU-minutes."]}}